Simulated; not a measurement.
{"formula": "Sc2MgHf", "space_group": "R-3m", "property": "electric field gradients and quadrupole couplings", "method": {"name": "r²SCAN", "program": "dft", "known_error": "These runs use the DFT code's usual PAW data, as the ground state did."}, "notes": ["The gradients are for atoms at rest. Vzz is the tensor's principal value of largest size. A coupling is the size of eQVzz/h, for the isotope's tabulated quadrupole moment Q (Stone, IAEA, INDC(NDS)-0833, 2021).", "Spin–orbit coupling is left out, which can move the gradients at and beside Hf. In our tests it moved some heavy elements' by next to nothing, and Bi's in Bi₂Se₃ by over half.", "The gradients are those of the magnetic state, whose order, uneven filling of the orbitals or slight distortion can give a site a gradient or an asymmetry that the structure's symmetry forbids. Where it makes a site's atoms differ, the largest is given. An NQR line leaves out the hyperfine field of that order, which would split it."], "caution": "Some of these results are doubtful; see the notes after them.", "values": {"sites": {"Sc": {"Vzz_1e21_V_per_m2": -0.94, "asymmetry": 0.0, "Vzz_axis": "along c", "isotope": "45Sc", "quadrupole_coupling_size_MHz": 4.98, "highest_NQR_line_MHz": 1.07}, "Mg": {"Vzz_1e21_V_per_m2": -1.82, "asymmetry": 0.0, "isotope": "25Mg", "quadrupole_coupling_size_MHz": 8.74, "highest_NQR_line_MHz": 2.62}, "Hf": {"Vzz_1e21_V_per_m2": 16.3, "asymmetry": 0.0, "isotope": "177Hf", "quadrupole_coupling_size_MHz": 1331, "highest_NQR_line_MHz": 285}}}, "structure": {"cell": {"a": 3.226, "c": 31.546}, "sites": [["Sc", "6c", 0, 0, 0.2473], ["Mg", "3a", 0, 0, 0], ["Hf", "3b", 0, 0, 0.5]], "relaxed_in": "r²SCAN", "starting_structure": "a calculated one from the Alexandria database"}, "ground_state": {"method": "r²SCAN", "program": "dft", "energy_above_hull_meV_per_atom": 49, "magnetic_order": "antiferromagnetic", "kind_of_order_is_decided_in_this_method": false}, "notes_on_the_results": {"notes": ["At Mg and Hf, a coarser mesh of k-points may change the gradient by up to a quarter, or by 0.04 × 10²¹ V/m² where it is small.", "The remaining notes are on the crystal's structure and ground state.", "Another structure of this formula, one from OQMD in space group P4/mmm, lies 44 meV per atom below the crystal.", "The magnetic order is undecided, since the lowest states are too close to rank with confidence. DFT often gives a metal weak moments that the real one lacks, so this one's may not be real."]}, "run_times": {"this_property": ["r²SCAN single point with electric field gradients (8 atoms, 2,700 k-points, spin-polarised): 15 min on 16 vCPUs (Intel Xeon).", "r²SCAN single point with electric field gradients on a coarser k-mesh as a check (8 atoms, 1,024 k-points, spin-polarised): 5.3 min on 4 vCPUs (Intel Xeon).", "Together these used 4.3 vCPU-hours."]}}